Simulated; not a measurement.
{"formula": "La3SbAsO", "space_group": "P2_1/m", "property": "Mössbauer parameters", "of": {"nucleus": "121Sb"}, "method": {"name": "r²SCAN+rVV10", "program": "dft", "known_error": "These runs use the DFT code's usual PAW data, as the ground state did."}, "notes": ["The parameters are for atoms at rest. Velocities are for the γ ray of 37.13 keV. The coupling is eQVzz, for the ground level's tabulated quadrupole moment Q of −543 mb (Stone, IAEA, INDC(NDS)-0833, 2021).", "The hyperfine field rests on the calculated magnetic order, leaves out its orbital and dipolar parts, and isn't given as a value. At Sb in Pd₂MnSb it was 15% too large (Phys. Rev. C 13, OSTI 7362589).", "Spin–orbit coupling is left out, which can move the gradients at and beside Sb. In our tests it moved some heavy elements' by next to nothing, and Bi's in Bi₂Se₃ by over half.", "The gradients are those of the magnetic state, whose order, uneven filling of the orbitals or slight distortion can give a site a gradient or an asymmetry that the structure's symmetry forbids."], "caution": "The crystal's structure or ground state is in some doubt; see the notes after the results.", "structure": {"cell": {"a": 9.089, "b": 4.31, "c": 9.318, "beta": 101.15}, "sites": [["La", "2e", 0.078, 0.25, 0.3308], ["La", "2e", 0.3313, 0.25, 0.9826], ["La", "2e", 0.6102, 0.25, 0.3509], ["Sb", "2e", 0.6693, 0.25, 0.7221], ["As", "2e", 0.1549, 0.25, 0.6594], ["O", "2e", 0.5857, 0.25, 0.0903]], "relaxed_in": "r²SCAN+rVV10", "starting_structure": "a calculated one from the Alexandria database"}, "values": {"sites": {"Sb": {"isomer_shift_mm_per_s": 1.23, "quadrupole_coupling_mm_per_s": -2.49, "Vzz_1e21_V_per_m2": 5.69, "asymmetry": 0.09, "Vzz_axis": "at 80° to its shortest bond (to La)", "contact_hyperfine_field_T": null}}}, "ground_state": {"method": "r²SCAN+rVV10", "program": "dft", "energy_above_hull_meV_per_atom": 47, "magnetic_order": "ferromagnetic", "kind_of_order_is_decided_in_this_method": false}, "notes_on_the_results": {"notes": ["At Sb the calculation gives a contact hyperfine field of +1.5 T, counted as positive along the crystal's net spin moment.", "The isomer shift is against InSb, from the density at the nucleus by a straight line that is fitted to the measured shifts of 16 sites. How well it ranks similar crystals hasn't been tested.", "The remaining notes are on the crystal's structure and ground state.", "The magnetic order is undecided, since no order with opposed spins was tried. DFT often gives a metal weak moments that the real one lacks, so this one's may not be real."]}, "run_times": {"this_property": ["r²SCAN+rVV10 single point with electric field gradients (12 atoms, 528 k-points, spin-polarised): 6.2 min on 16 vCPUs (Intel Xeon).", "r²SCAN+rVV10 single point with electric field gradients on a coarser k-mesh as a check (12 atoms, 252 k-points, spin-polarised): 1.9 min on 16 vCPUs (Intel Xeon).", "Together these used 2.2 vCPU-hours."]}}